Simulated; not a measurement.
{"formula": "SrAl2Si2", "space_group": "P-3m1", "property": "vacancy", "of": {"defect": "Al vacancy", "charge": 0}, "method": {"name": "r²SCAN supercell, relaxed in a fixed cell", "program": "dft", "known_error": "In 25 pure metals the vacancy's energy was 0.3 eV from the measured one on average and up to 1.1 eV off; no alloy or metallic compound was checked, and of magnetic compounds only two oxides, whose O vacancies were 0.3 and 0.9 eV too high."}, "notes": ["It is in a supercell of 50 atoms that repeats every 10.4 Å.", "Its cell was run without spin, so no moment was looked for. The defect shifts the Fermi level of so small a cell, so the energy can lie 0.5 eV above a lone defect's.", "In the compound the chemical potential of Al is at most its element's, and wherever it is lower, the vacancy costs less by as much."], "caution": "The crystal's structure or ground state is in some doubt; see the notes after the results.", "structure": {"cell": {"a": 4.191, "c": 7.443}, "sites": [["Sr", "1a", 0, 0, 0], ["Al", "2d", "1/3", "2/3", 0.3755], ["Si", "2d", "1/3", "2/3", 0.7226]], "relaxed_in": "r²SCAN", "starting_structure": "a calculated one from the Materials Project"}, "values": {"formation_energy_with_its_atom_put_in_its_element_eV": 2.74, "the_same_with_no_atom_moved_eV": 2.84, "element_as": "fcc Al (space group Fm-3m)", "change_of_net_moment_muB": null}, "ground_state": {"method": "r²SCAN", "program": "dft", "energy_above_hull_meV_per_atom": 0, "magnetic_order": "none"}, "notes_on_the_results": {"notes": ["Relaxing moves the nearest atoms: 4 Si by under 0.01 Å on average.", "A learned potential (PET-OMat) gave DFT its first guess, and found no other low minimum by pushing the atoms around this vacancy.", "The remaining notes are on the crystal's structure and ground state.", "Learned potentials relaxed some other structures of this formula and put them higher, and DFT didn't calculate them, so one may still be lower."]}, "run_times": {"this_property": ["The learned potential PET-OMat, relaxations of a supercell with a vacancy (49 atoms, 1 defect position): 26 s on 16 vCPUs (Intel Xeon).", "r²SCAN relaxation in a fixed cell, 2 runs (18 k-points, 4 steps): 30 s (50 atoms) and 50 s (49 atoms) on 16 vCPUs.", "r²SCAN single point, 3 runs: from 17 s (5 atoms, 1,500 k-points) to 3.6 min (49 atoms, 150 k-points) on 16 vCPUs (AMD EPYC), summing to 4.4 min.", "r²SCAN single point (5 atoms, 180 k-points): 12 s on 4 vCPUs (AMD EPYC).", "Together these used 1.7 vCPU-hours.", "Its runs, timed or not, include those on the perfect crystal, but not any shared ones behind its element's energy."]}}